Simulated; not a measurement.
{"formula": "AgAl(SO4)2", "space_group": "C2/m", "property": "Seebeck coefficient against doping and temperature", "of": {"carriers": "holes"}, "method": {"name": "Boltzmann equation at a constant relaxation time, on HSE06's bands with spin–orbit coupling, as our own script fitted them to its levels and r²SCAN's", "program": "The DFT code and BoltzTraP2 26.3.1", "known_error": "In our only tests with gaps over 1 eV in r²SCAN, on three oxides and TiCoSb, whose gaps reach 2.2 eV, it fell short of all 14 measured coefficients, typically by a third."}, "notes": ["BoltzTraP2 interpolated the bands from 239 k-points that symmetry leaves distinct, and misses further points near the edges by about 1 meV.", "Each mass is that of one parabolic band with as many holes and the same conductivity or Seebeck coefficient.", "The values without an axis are for grains of all orientations side by side. In so low a symmetry the axes are the conductivity's principal ones, which are found anew at each doping and temperature.", "While one sign of carrier conducts, the coefficient depends on how the relaxation time changes with energy, and not on its length. The second set of values has scattering in proportion to the density of states, which in doped crystals missed measurements by more, nearly always falling short, and sometimes had the wrong sign.", "Doping only moves the Fermi level in the static crystal's bands, which is crude at 10²¹ per cm³. Phonon drag and polarons are left out, and whether the crystal can be so doped or so heated isn't calculated.", "The remaining notes are on the crystal's structure and ground state.", "r²SCAN puts Cu's and Ag's filled d levels too high, so such a compound's gap is typically 0.8 to 1.5 eV too narrow, and can close."], "caution": "Some of these results are doubtful; see the notes after them.", "values": {"net_doping_per_cm3": [1e+18, 1e+19, 1e+20, 1e+21], "seebeck_coefficient_microvolt_per_K": {"300 K": [744, 546, 348, 156], "600 K": [790, 592, 393, 192], "900 K": [810, 612, 413, 211]}, "seebeck_coefficient_with_scattering_by_density_of_states_microvolt_per_K": {"300 K": [690, 492, 296, 117], "600 K": [764, 566, 367, 171], "900 K": [797, 599, 400, 202]}, "seebeck_coefficient_by_axis_microvolt_per_K": {"best conducting": {"300 K": [735, 537, 339, 146], "600 K": [781, 583, 384, 183], "900 K": [802, 603, 404, 202]}, "second": {"300 K": [762, 564, 367, 176], "600 K": [810, 611, 412, 212], "900 K": [827, 629, 430, 229]}, "third": {"300 K": [753, 555, 357, 162], "600 K": [793, 594, 396, 193], "900 K": [810, 612, 413, 211]}}, "conductivity_over_relaxation_time_1e18_per_ohm_m_s": {"300 K": [0.0058, 0.058, 0.57, 5.1], "600 K": [0.0037, 0.037, 0.37, 3.4], "900 K": [0.0026, 0.026, 0.26, 2.4]}, "conductivity_over_relaxation_time_by_axis_1e18_per_ohm_m_s": {"best conducting": {"300 K": [0.011, 0.11, 1.1, 9.2], "600 K": [0.0064, 0.064, 0.64, 5.7], "900 K": [0.0043, 0.043, 0.43, 3.9]}, "second": {"300 K": [0.0036, 0.036, 0.36, 3.4], "600 K": [0.0027, 0.027, 0.27, 2.6], "900 K": [0.0021, 0.021, 0.21, 2.0]}, "third": {"300 K": [0.0031, 0.031, 0.3, 2.8], "600 K": [0.0021, 0.021, 0.2, 1.9], "900 K": [0.0015, 0.015, 0.14, 1.3]}}, "fermi_level_below_the_valence_band_top_eV": {"300 K": [-0.17, -0.11, -0.05, 0.03], "600 K": [-0.39, -0.27, -0.15, -0.02], "900 K": [-0.63, -0.45, -0.27, -0.08]}, "conductivity_mass_in_electron_masses": {"300 K": [4.8, 4.9, 4.9, 5.5], "600 K": [7.5, 7.5, 7.6, 8.4], "900 K": [11, 11, 11, 12]}, "seebeck_mass_in_electron_masses": {"300 K": [7.0, 7.0, 6.9, 6.4], "600 K": [5.0, 5.0, 4.9, 4.5], "900 K": [3.9, 3.9, 3.8, 3.5]}, "highest_power_factor_over_relaxation_time_1e10_W_per_m_K2_s": {"300 K": 13, "600 K": 12, "900 K": 11}, "doping_at_that_power_factor_per_cm3": {"300 K": 7e+20, "600 K": 9e+20, "900 K": 1e+21}, "seebeck_coefficient_at_that_power_factor_microvolt_per_K": {"300 K": 181, "600 K": 199, "900 K": 211}, "gap_of_these_bands_eV": 5.53}, "structure": {"cell": {"a": 7.917, "b": 5.048, "c": 7.249, "beta": 88.93}, "sites": [["Ag", "2a", 0, 0, 0], ["Al", "2c", 0, 0, 0.5], ["S", "4i", 0.3564, 0, 0.29], ["O", "4i", 0.2275, 0, 0.4394], ["O", "4i", 0.2888, 0, 0.1065], ["O", "8j", 0.0347, 0.2613, 0.6851]], "relaxed_in": "r²SCAN", "starting_structure": "a calculated one, made by putting other elements into a structure from the Materials Project or the Crystallography Open Database and relaxing it with the learned potential PET-OMat"}, "ground_state": {"method": "r²SCAN", "program": "dft", "energy_above_hull_meV_per_atom": 5, "magnetic_order": "none"}, "notes_on_the_results": {"notes": ["The bands are r²SCAN's, corrected by a fit to HSE06's own levels at 51 k-points. Near the edges the fit misses a point that is left out of it by about 1 meV, on average.", "The bands have a gap of 5.53 eV, against a gap of 4.05 eV in r²SCAN with spin–orbit coupling.", "Within 0.3 eV of their top, the valence bands have maxima at a point near k = (1, 0.29, 0.5) (2 valleys). Here k is in the reciprocal axes of the conventional cell. Valleys with a barrier of under 15 meV between them count as one.", "The highest power factor is sought among the dopings of 10¹⁷ to 10²¹ per cm³ that give the coefficient the carriers' own sign, and leave the Fermi level within 0.5 eV of the gap. At 900 K it is still rising at one of those limits."]}, "run_times": {"this_property": ["r²SCAN+SOC single point with band energies, 6 runs (12 atoms, 60 k-points): from 8 s (bands at 13 k-points) to 26 s (bands at 125 k-points) on 16 vCPUs (AMD EPYC), summing to 77 s.", "Gaussian-process model of a hybrid's correction to the bands, 3 runs: 1 s each on 4 vCPUs (AMD EPYC), summing to 3 s.", "HSE06+SOC single point with band energies, 2 runs (12 atoms, 36 k-points, light settings): 53 s (bands at 21 k-points) and 55 s (bands at 17 k-points) on 16 vCPUs (AMD EPYC).", "BoltzTraP2, band interpolation and Boltzmann transport (12 atoms, 7 bands, 239 irreducible k-points): 6 s on 4 vCPUs (AMD EPYC).", "BoltzTraP2, band interpolation and search for valleys (12 atoms, 7 bands, 239 irreducible k-points): 3 s on 4 vCPUs (AMD EPYC).", "Together these used 50 vCPU-minutes."]}}